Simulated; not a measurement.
{"formula": "LaAgGa", "space_group": "C2/m", "property": "orbital make-up of the electronic states", "method": {"name": "r²SCAN, with Löwdin's projections of the states", "program": "our DFT code", "known_error": "In our tests on 61 crystals, our DFT code and VASP agreed within 0.05 eV on a centre and 1 point on a share nine times in ten, but another choice of orbitals often changes a share by 10 to 60% of itself, and typically moves a centre by 0.1 eV, or by 0.3 for an early metal's d and 0.7 for a metal's p."}, "notes": ["Our DFT code projects the states on free atoms' orbitals, made orthogonal by Löwdin's method, and our own script averages over energy, so counts and shares are approximate.", "A shell's centre is the mean energy of the middle 80% of its filled states, over all its element's atoms, and its marks are the means around their 10% and 90% points. Its count includes its share of the bonds, so a formally empty shell has one too.", "Energies are from the Fermi level, and states are counted down to −12 eV, or −17 for La 5d, Ga 4s and Ga 4p. A shell may have gaps between its marks, so its centre is a mean and needn't be a level. Weight in a distant band can pull a mark far out, and the centre too.", "Densities of states are of both spins, and are converged to about 5%, except beside narrow peaks and in dips. Those at the Fermi level are averaged over about 0.1 eV, so beside a steep edge they take in its tail.", "The rest of the states lies in shells that aren't named, such as most elements' outer s, or in no orbital, as between the atoms. Most metals' empty p shells aren't projected on, so their neighbours' counts and shares take in part of that weight.", "The d shell of La is wide enough to take in part of the neighbours' states, so its weight in the filled states and at the Fermi level can be too high.", "The f shell of La is empty in the free atom, so its count is mixed in from other states, and its weight in the filled states and at the Fermi level depends much on the projection."], "caution": "The crystal's structure or ground state is in some doubt; see the notes after the results.", "values": {"filled_shells": {"La 5d": {"electrons_per_atom": 2.1, "centre_eV": -2.04, "lower_mark_eV": -6.0, "upper_mark_eV": -0.2}, "La 4f": {"electrons_per_atom": 0.2, "centre_eV": -1.53, "lower_mark_eV": -5.2, "upper_mark_eV": -0.2}, "Ag 4d": {"electrons_per_atom": 9.7, "centre_eV": -5.07, "lower_mark_eV": -5.7, "upper_mark_eV": -4.4}, "Ga 4s": {"electrons_per_atom": 1.2, "centre_eV": -6.24, "lower_mark_eV": -7.7, "upper_mark_eV": -2.5}, "Ga 4p": {"electrons_per_atom": 2.3, "centre_eV": -1.91, "lower_mark_eV": -5.3, "upper_mark_eV": -0.3}}, "states_at_the_fermi_level_per_eV_per_atom": 0.56, "mean_states_per_eV_per_atom_in_ranges_from_the_fermi_level": {"−1.5 to 0 eV": 0.66, "−0.3 to 0 eV": 0.62, "0 to 0.3 eV": 0.6, "0 to 1.5 eV": 0.61}, "shares_at_the_fermi_level_percent": {"La 5d": 50, "Ga 4p": 30, "La 4f": 6, "Ag 4d": 3, "Ga 4s": 1, "the rest": 10}, "states_at_the_fermi_level_per_eV_per_atom_of_its_element": {"La 5d": 0.84, "La 4f": 0.096, "Ag 4d": 0.055, "Ga 4s": 0.022, "Ga 4p": 0.5}}, "structure": {"cell": {"a": 10.749, "b": 4.712, "c": 7.751, "beta": 133}, "sites": [["La", "4i", 0.0274, 0, 0.2874], ["Ag", "4i", 0.3239, 0, 0.2799], ["Ga", "4i", 0.3436, 0, 0.886]], "relaxed_in": "r²SCAN", "starting_structure": "a calculated one from the Alexandria database"}, "ground_state": {"method": "r²SCAN", "program": "our DFT code", "energy_above_hull_meV_per_atom": 31, "magnetic_order": "none"}, "notes_on_the_results": {"notes": ["Within 1.5 eV of the Fermi level the density of states, per eV and atom and averaged over about 0.1 eV, is highest (0.83) at +0.80 eV. Within 1.5 eV of the Fermi level it is lowest (0.42) at the lower end of that range.", "The remaining notes are on the crystal's structure and ground state.", "The crystal lies 31 meV per atom above another structure of this formula, one built by analogy with a form of CeAgGa, in space group Imm2."]}, "run_times": {"this_property": ["Our DFT code, r²SCAN single point with density of states (6 atoms, 9×9×9 k-mesh, 16×16×16 k-mesh for the density of states): 25 s on 16 vCPUs (AMD EPYC)."]}}